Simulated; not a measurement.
{"formula": "La2Nb2O5Se2", "space_group": "I4/mmm", "property": "magnetic ground state among collinear orders", "method": {"name": "r²SCAN", "program": "dft", "known_error": "On oxides and halides that come out as metals without a U in our tests, it told rightly whether a magnet has a net moment or is an antiferromagnet in 25 of 44, and gave moments to 32 of 38 that have no magnetic order. Its competing phases and elements may have used any of our builds. Put on one zero, their energies agreed within 0.13 meV per atom in nine of ten, but about one magnetic run in fifty ended in another state."}, "notes": ["The moments are spins alone, and a site's is that within a sphere whose radius is about 0.4 of its atom's shortest bond.", "A label such as O1 counts that element's sites, in the structure's order.", "The polarisation is averaged over about 0.1 eV.", "Without a U, r²SCAN can turn an insulating oxide or halide with moments into a metal.", "r²SCAN can give a metal moments that are too large, or that the real one lacks, and can choose the wrong order."], "caution": "Some of these results are doubtful; see the notes after them.", "values": {"magnetic_order": "ferromagnetic", "kind_of_order_is_decided_in_this_method": false, "net_moment_μB_per_formula_unit": 1.42, "magnetisation_T": 0.083, "site_moments_μB": {"Nb": 0.3, "O1": -0.07}, "spin_polarisation_at_fermi_level_percent": 54, "list_of_orders": [{"order": "spins opposed in none of the Nb–Nb pairs at 4.10 Å, none at 5.79 Å and all at 8.53 Å", "energy_meV_per_magnetic_atom": -0.3}, {"order": "parallel spins", "energy_meV_per_magnetic_atom": 0}, {"order": "spins opposed in half of the Nb–Nb pairs at 4.10 Å, all at 5.79 Å and half at 8.53 Å", "energy_meV_per_magnetic_atom": 20}, {"order": "spins opposed in half of the Nb–Nb pairs at 5.79 Å and half at 8.53 Å (0.3 μB on only half of the Nb)", "energy_meV_per_magnetic_atom": 44}]}, "structure": {"cell": {"a": 4.095, "c": 23.597}, "sites": [["La", "4e", 0, 0, 0.3416], ["Nb", "4e", 0, 0, 0.0799], ["O", "2a", 0, 0, 0], ["O", "8g", 0, 0.5, 0.0922], ["Se", "4e", 0, 0, 0.2013]], "relaxed_in": "r²SCAN", "starting_structure": "a calculated one from the Alexandria database"}, "ground_state": {"method": "r²SCAN", "program": "dft", "energy_above_hull_meV_per_atom": 94}, "notes_on_the_results": {"notes": ["By their coarse meshes of k-points, the list's energies can be several meV off.", "The magnetic order is undecided, since the lowest states are too close to rank with confidence. One of them has opposed spins and no net moment, and the values are for another. The pairs that O bridges at over 140° are Nb–O–Nb at 3.77 Å (180°) and 4.10 Å (164°).", "No state is clearly lower than this one, of those found from ten collinear starts. The list's distances and energies, per Nb, are from rougher runs with fewer k-points, on the structure relaxed from parallel spins. With the full k-points, and relaxed only where that promised a gain, the best other state lies 0.1 meV per Nb lower. That is so slight that parallel spins are shown by convention. The list leaves out further states, from +49 up."]}}